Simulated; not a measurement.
{"formula": "CuCrTeO6", "space_group": "P4_2nm", "property": "Raman spectrum", "method": {"name": "harmonic modes at Γ, from force constants by displacements in r²SCAN", "program": "The DFT code, with our own scripts for the modes and their symmetries", "known_error": "In our tests on 8 metals, half of 23 measured Raman lines were met within 2.1%, but three were 13 to 15% off."}, "notes": ["Only a few kinds of bond are examined in naming a mode's motion, so it may also stretch others.", "The lines' areas aren't calculated.", "Scattering by magnons is left out.", "The k-points can move a metal's low modes far: in our tests a denser mesh raised one by half in one metal, and made a large imaginary one real in another.", "The values leave out spin–orbit coupling.", "The remaining notes are on the crystal's structure and ground state.", "r²SCAN binds monovalent Cu in oxides too weakly against divalent Cu and the metal, by about 0.1 eV for each Cu atom in our test against measurement. So it makes Cu₂O unstable against CuO and Cu, though the real one is stable.", "Without a U, r²SCAN can turn an insulating oxide or halide with moments into a metal.", "r²SCAN can give a metal moments that are too large, or that the real one lacks, and can choose the wrong order."], "caution": "Some of these results are doubtful; see the notes after them.", "structure": {"cell": {"a": 4.536, "c": 9.013}, "sites": [["Cu", "2a", 0, 0, 0], ["Cr", "2a", 0, 0, 0.3315], ["Te", "2a", 0, 0, 0.6659], ["O", "4c", 0.191, 0.191, 0.5003], ["O", "4c", 0.1978, 0.1978, 0.827], ["O", "4c", 0.199, 0.199, 0.1691]], "relaxed_in": "r²SCAN", "starting_structure": "a calculated one from the Alexandria database"}, "values": {"lines_allowed_by_symmetry": 34, "strongest_line_cm-1": null, "strongest_line_percent_of_area": null, "strongest_line_efficiency_1e-9_per_cm_per_sr": null, "total_efficiency_1e-9_per_cm_per_sr": null, "lines": [{"frequency_cm-1": 33, "symmetry": "B1", "kinetic_energy_and_motion": "O 100%"}, {"frequency_cm-1": 122, "symmetry": "E", "kinetic_energy_and_motion": "Te 64%, O 17%"}, {"frequency_cm-1": 169, "symmetry": "E", "kinetic_energy_and_motion": "Cu 65%, Cr 22%"}, {"frequency_cm-1": 190, "symmetry": "B2", "kinetic_energy_and_motion": "Te 50%, Cu 29%"}, {"frequency_cm-1": 226, "symmetry": "E", "kinetic_energy_and_motion": "Cu 45%, O 34%"}, {"frequency_cm-1": 241, "symmetry": "E", "kinetic_energy_and_motion": "O 71%, Cu 20%"}, {"frequency_cm-1": 256, "symmetry": "B2", "kinetic_energy_and_motion": "Cu 38%, Te 30%, O 25%"}, {"frequency_cm-1": 267, "symmetry": "E", "kinetic_energy_and_motion": "O 92%"}, {"frequency_cm-1": 279, "symmetry": "E", "kinetic_energy_and_motion": "O 58%, Cu 16%, Cr 16%"}, {"frequency_cm-1": 300, "symmetry": "A1", "kinetic_energy_and_motion": "Cu 75%, Te 19%"}, {"frequency_cm-1": 301, "symmetry": "E", "kinetic_energy_and_motion": "Cr 62%, Te 26%"}, {"frequency_cm-1": 307, "symmetry": "B1", "kinetic_energy_and_motion": "O 100%"}, {"frequency_cm-1": 312, "symmetry": "B2", "kinetic_energy_and_motion": "Cr 54%, O 25%, Cu 21%"}, {"frequency_cm-1": 332, "symmetry": "E", "kinetic_energy_and_motion": "Cr 44%, Te 23%, Cu 21%"}, {"frequency_cm-1": 361, "symmetry": "A1", "kinetic_energy_and_motion": "Cr 58%, Te 33%"}, {"frequency_cm-1": 370, "symmetry": "B1", "kinetic_energy_and_motion": "O 100%"}, {"frequency_cm-1": 418, "symmetry": "E", "kinetic_energy_and_motion": "O 94%"}, {"frequency_cm-1": 470, "symmetry": "B2", "kinetic_energy_and_motion": "O 78%"}, {"frequency_cm-1": 481, "symmetry": "A1", "kinetic_energy_and_motion": "O 90%"}, {"frequency_cm-1": 486, "symmetry": "E", "kinetic_energy_and_motion": "O 93%; stretches Cr–O"}, {"frequency_cm-1": 487, "symmetry": "A1", "kinetic_energy_and_motion": "O 77%, Cr 16%; stretches Cr–O"}, {"frequency_cm-1": 508, "symmetry": "E", "kinetic_energy_and_motion": "O 95%; stretches Cr–O"}, {"frequency_cm-1": 515, "symmetry": "B2", "kinetic_energy_and_motion": "O 93%"}, {"frequency_cm-1": 569, "symmetry": "A1", "kinetic_energy_and_motion": "O 100%"}, {"frequency_cm-1": 587, "symmetry": "B2", "kinetic_energy_and_motion": "O 80%, Cr 19%; stretches Cr–O"}, {"frequency_cm-1": 596, "symmetry": "E", "kinetic_energy_and_motion": "O 92%; stretches Te–O"}, {"frequency_cm-1": 604, "symmetry": "E", "kinetic_energy_and_motion": "O 98%; stretches Te–O"}, {"frequency_cm-1": 632, "symmetry": "E", "kinetic_energy_and_motion": "O 90%; stretches Te–O"}, {"frequency_cm-1": 644, "symmetry": "A1", "kinetic_energy_and_motion": "O 99%; stretches Te–O"}, {"frequency_cm-1": 652, "symmetry": "B2", "kinetic_energy_and_motion": "O 98%; stretches Te–O and Cr–O"}, {"frequency_cm-1": 689, "symmetry": "B2", "kinetic_energy_and_motion": "O 95%; stretches Te–O"}, {"frequency_cm-1": 701, "symmetry": "A1", "kinetic_energy_and_motion": "O 97%; stretches Te–O"}, {"frequency_cm-1": 730, "symmetry": "A1", "kinetic_energy_and_motion": "O 100%; stretches Te–O"}, {"frequency_cm-1": 738, "symmetry": "B2", "kinetic_energy_and_motion": "O 98%; stretches Te–O"}], "optical_modes_by_where_symmetry_allows_them": {"Raman": "3B1 + 9B2", "Raman and infrared": "8A1 + 14E", "neither Raman nor infrared": "3A2"}}, "ground_state": {"method": "r²SCAN", "program": "dft", "energy_above_hull_meV_per_atom": 20, "magnetic_order": "ferrimagnetic"}, "notes_on_the_results": {"notes": ["In frozen waves, with the same functional and other k-points, the mode nearest to the one at 33 cm⁻¹ lies at 56, so that frequency is doubtful.", "In r²SCAN the crystal has no gap, so any laser would be in resonance.", "A separate calculation of its harmonic spectrum, by frozen waves, found no imaginary mode at its own wavevectors."]}, "run_times": {"this_property": ["r²SCAN finite-difference Γ-point phonons with their ground state (18 atoms, 486 k-points, spin-polarised): 55 min on 16 vCPUs (Intel Xeon)."]}}